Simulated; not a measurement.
{"formula": "Hf5NbFe4", "space_group": "P4/mmm", "property": "magnetic ground state among collinear orders", "method": {"name": "r²SCAN", "program": "dft", "known_error": "On metals of V to Ni other than oxides and halides in our tests, it told rightly whether a magnet has a net moment or is an antiferromagnet in 82 of 96, made strong magnets' net moments 14% too large on average, and gave moments to 13 of 22 that have no magnetic order. Its competing phases and elements may have used any of our builds. Put on one zero, their energies agreed within 0.13 meV per atom in nine of ten, but about one magnetic run in fifty ended in another state."}, "notes": ["The moments are spins alone, and a site's is that within a sphere whose radius is about 0.4 of its atom's shortest bond.", "A label such as Hf3 counts that element's sites, in the structure's order.", "The values with spin–orbit coupling rest on a further run, with no atom moved and the spins started along c. All the others leave it out.", "r²SCAN puts the magnetic metals Cr, Fe and Co too low in energy beside many of their compounds, so one that has been made can seem unstable, most of all where that element is among its competing phases.", "Plain r²SCAN's moments in the antiferromagnetic metals that we tested were about right where the measured ones are large, but 1 to 2 μB too high where those are about 2 μB or less. Plain r²SCAN also gives moments, small or large, to many metals that have no magnetic order."], "caution": "Some of these results are doubtful; see the notes after them.", "values": {"magnetic_order": "antiferromagnetic", "kind_of_order_is_decided_in_this_method": true, "net_moment_μB_per_formula_unit": 0.0, "site_moments_μB": {"Hf3": [0.14, -0.14], "Nb": [0.05, -0.05], "Fe1": [1.08, -1.08], "Fe2": [1.16, -1.16]}, "with_spin_orbit": {"sizes_of_spin_moments_μB": {"Fe": {"from": 0.96, "to": 1.18}}}, "without_it_on_the_same_k_points": {"sizes_of_spin_moments_μB": {"Fe": {"from": 0.98, "to": 1.18}}}, "list_of_orders": [{"order": "the ground state's order (spins opposed in all of the Fe1–Fe1 pairs at 3.10 Å, all of the Fe1–Fe2 pairs at 3.13 Å, none of the Fe1–Fe1 pairs at 3.14 Å and none of the Fe2–Fe2 pairs at 7.15 Å)", "energy_meV_per_magnetic_atom": -6.1}, {"order": "spins opposed in all of the Fe1–Fe2 pairs at 3.13 Å, none of the Fe1–Fe1 pairs at 3.14 Å and none of the Fe2–Fe2 pairs at 7.15 Å (1.1 μB on only 3/4 of the Fe)", "energy_meV_per_magnetic_atom": -1.8}, {"order": "spins opposed in all of the Fe1–Fe1 pairs at 3.10 Å, all of the Fe1–Fe2 pairs at 3.13 Å, none of the Fe1–Fe1 pairs at 3.14 Å and all of the Fe2–Fe2 pairs at 7.15 Å", "energy_meV_per_magnetic_atom": 0.0}, {"order": "parallel spins on Fe2 with Fe1 opposed (0.3 to 1.1 μB on Fe)", "energy_meV_per_magnetic_atom": 0}]}, "structure": {"cell": {"a": 3.157, "c": 16.457}, "sites": [["Hf", "1a", 0, 0, 0], ["Hf", "2g", 0, 0, 0.1886], ["Hf", "2g", 0, 0, 0.3766], ["Nb", "1d", 0.5, 0.5, 0.5], ["Fe", "2h", 0.5, 0.5, 0.0947], ["Fe", "2h", 0.5, 0.5, 0.2848]], "relaxed_in": "r²SCAN", "starting_structure": "a calculated one from the Alexandria database"}, "ground_state": {"method": "r²SCAN", "program": "dft", "energy_above_hull_meV_per_atom": 77}, "notes_on_the_results": {"notes": ["By their coarse meshes of k-points, the list's energies can be several meV off.", "Spins are opposed in all of the Fe1–Fe1 pairs at 3.12 Å and in all of the Fe1–Fe2 pairs at 3.13 Å.", "This is the lowest state found from 33 collinear starts. The list's distances and energies, per Fe, are from rougher runs with fewer k-points, on the structure relaxed from parallel spins. With the two compared states relaxed and with the full k-points, this state lies 7.4 meV per Fe below the state that parallel spins led to. The list leaves out further states, from +2.2 up."]}}